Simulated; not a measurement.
{"step": "SiHBr2* → SiBr2* + H*", "face": "tetragonal MoSi₂(110)", "about": "Part of a network of reactions for the thermal atomic layer deposition of MoSi2 on itself. The slab was cut from the crystal at rev-vdW-DF2's lattice (a = 3.215, c = 7.867 Å), and is 6.8 Å thick, with its lowest 50% of atoms held and Mo and Si outermost. In rev-vdW-DF2 its surface energy is 8% above that of the lowest face that was tried, (112), at chemical potentials midway between those of the film's equilibria with its two neighbouring solids. In rev-vdW-DF2's tests of this slab with Cl, CO and an adatom, a finer k-mesh than the energies' moved an energy of adsorption by up to 0.005 eV (0.2%), a wider cell (where the site was the same) by 0.007 eV (0.3%), and more held layers by 0.04 eV (2.1%), where the percentages are of those energies' mean size. The film is taken to be this form of the crystal, though it may grow in another, or be amorphous.", "method": "Plane-wave PAW DFT in our DFT code. rev-vdW-DF2 made the structures and vibrations, from starts that learned potentials proposed, and r²SCAN+rVV10, optB88-vdW and RPBE are single points on those structures. optB88-vdW is close kin to rev-vdW-DF2, so their agreement shows little, and RPBE has no dispersion, so it binds large fragments too weakly. A star marks what is adsorbed. Each fragment is alone in its cell on a clean face, where a film that grows is crowded and rough. Energies are electronic, with no zero-point energy unless they say so. The slab is Mo28Si56, with its lowest 42 atoms held, in a cell of 1.25 nm² by 25 Å, with a dipole correction. Its k-mesh is 2×2 shifted for structures and 3×3 for energies, which are extrapolated from a Gaussian smearing of 0.2 eV. Each energy had a search for lower electronic states. rev-vdW-DF2's also tested for a magnet, and the other methods have spin only where it found one. Wavenumbers are with the slab held still, so by the reduced mass the stretch of a bond to one of its atoms is too low, by up to about half where that atom is much the lighter. Reactants and products are each at their lowest found, and apart, from runs that aren't among those timed here. Atoms count as bonded within 1.22 times the sum of their covalent radii plus 0.1 Å, and hollows of different stacking aren't told apart.", "search": "The learned potential PET-MAD began 18 scans and 40 guesses with the bonds half made, and refined the lowest, which it also tried at 24 other places. Another learned potential climbed from 32 copies of the lowest tops. DFT tried 2 of the lowest paths, and a lower one may exist. Moves between sites and conformers are taken to be faster than the step. One calculator jumped between all these structures, which is the likely cause of any warning on its trajectory's energy.", "known_errors": ["Against 15 barriers of small molecules on Ru, Rh, Ir and NiAl, derived from measurements (three are those of functionals that match molecular beams, one of them RPBE), the mean absolute error was 0.41 eV (46% of the mean size) in rev-vdW-DF2, 0.50 (55%) in r²SCAN+rVV10, 0.35 (39%) in optB88-vdW and 0.16 (18%) in RPBE. On average rev-vdW-DF2 put the 7 from the gas 0.56 eV (77%) too low, the 5 splittings on the surface 0.29 eV (31%) too low and the 3 recombinations 0.28 eV (22%) too high. In rev-vdW-DF2, 29 differences between them of over 0.2 eV (0.87 on average) were 58% off, and 86% had the right sign. So rev-vdW-DF2 missed our pass mark (0.2 eV and 25%, with differences under 50% off and 85% right in sign). RPBE met it. Trends between faces are barely tested. No measured case had a halogen, a precursor or a large ligand, or was on Mo or a silicide.", "A random 162 steps were searched again on PET-MAD alone, about three times as hard and from another seed. In rev-vdW-DF2 its top was over 0.1 eV lower (about 14% of a typical barrier) in 24, and that much higher in 11. Only 10 of the lower ones were converged saddles that lead to the products, and those were at most 0.5 eV lower.", "As a test of the program alone, VASP made r²SCAN+rVV10 single points on the same structures for 1099 steps of smaller fragments without spin. Its barriers differed from our DFT code's by a mean 0.004 eV (0.6% of their mean size), and by at most 0.03."], "outcome": "The top is a saddle that was converged on DFT's forces, with a negative curvature along its mode. DFT relaxations from its two sides gave the structures before and after it. Those could stop at 0.05 eV/Å, so either may be a shelf and no true minimum.", "top_above_the_reactants_eV": {"rev-vdW-DF2": 0.69, "r²SCAN+rVV10": 0.76, "optB88-vdW": 0.75, "RPBE": 0.69, "range": "0.07 eV, 10% of their mean size (0.07 eV without RPBE)"}, "reaction_energy_eV": {"rev-vdW-DF2": -0.02, "r²SCAN+rVV10": 0.05, "optB88-vdW": -0.02, "RPBE": 0.0, "range": "0.07 eV, of values near zero (0.07 eV without RPBE)", "signs": "too near zero to tell"}, "rates": {"about": "By transition-state theory, at kT/h over the highest in free energy of the top and the two sides, with no tunnelling, diffusion or count of equivalent paths. Where two fragments meet, a constant is per site, and is to be multiplied by both coverages. The adsorbate's atoms vibrate harmonically on a rigid slab, with imaginary modes and those under 50 cm⁻¹ raised to that, which understates the entropy of what is loosely bound.", "°C": [200, 300, 400], "forward": {"rev-vdW-DF2_zero_point_change_to_the_top_eV": -0.08, "rev-vdW-DF2_prefactor_over_the_top_at_300_°C_per_s": "1.5e+13", "log10_rate_constant_per_s": {"rev-vdW-DF2": [6.7, 7.8, 8.7], "r²SCAN+rVV10": [5.9, 7.2, 8.2], "optB88-vdW": [6.0, 7.3, 8.2], "RPBE": [6.6, 7.8, 8.6], "range": [0.8, 0.6, 0.5], "range_without_RPBE": [0.8, 0.6, 0.5]}}, "backward": {"rev-vdW-DF2_zero_point_change_to_the_top_eV": -0.02, "rev-vdW-DF2_prefactor_over_the_top_at_300_°C_per_s": "5.8e+12", "log10_rate_constant_per_s": {"rev-vdW-DF2": [5.4, 6.7, 7.6], "r²SCAN+rVV10": [5.4, 6.7, 7.6], "optB88-vdW": [4.8, 6.2, 7.2], "RPBE": [5.6, 6.9, 7.7], "range": [0.8, 0.7, 0.5], "range_without_RPBE": [0.6, 0.5, 0.4]}}}, "in_rev-vdW-DF2": {"apart": {"SiHBr2*": "Br to 1 Mo (×2); Si to 1 Mo and 1 Si", "SiBr2*": "Br to 1 Mo (×2); Si to 2 Mo and 2 Si", "H*": "H to 1 Mo"}, "along_the_path": {"before": {"eV_against_the_top_on_the_structures_mesh": -0.39, "parting_Si2–H3_Å": 1.58, "bonded": "Br to 1 Mo (×2); Si to 2 Si; H to 1 Si"}, "top": {"eV_against_the_top_on_the_structures_mesh": 0.0, "parting_Si2–H3_Å": 2.1, "bonded": "Br to 1 Mo (×2); Si to 2 Mo and 2 Si; H to 1 Si"}, "after": {"eV_against_the_top_on_the_structures_mesh": -0.68, "parting_Si2–H3_Å": 3.89, "bonded": "Br to 1 Mo (×2); Si to 2 Mo and 2 Si; H to 1 Mo"}}, "at_the_top": {"bonds_to_the_slab_Å": {"Br1–Mo(s)": [2.64], "Si2–Si(s)": [2.43, 2.43], "Si2–Mo(s)": [3.15, 3.16], "H3–Si(s)": [1.67], "Br4–Mo(s)": [2.64]}, "own_bonds_Å": {"Br1–Si2": 2.62, "Si2–Br4": 2.62}, "bader_charge_e": -0.93, "bader_charges_e": {"Br1": -0.49, "Si2": 0.5, "H3": -0.44, "Br4": -0.49}, "work_function_eV": {"clean": 4.45, "with_it": 4.88}, "d_band_centre_of_the_bonded_atoms_when_clean_eV": -0.11, "largest_move_of_a_slab_atom_Å": 0.13, "wavenumbers_cm-1": "878i 41 43 66 88 125 147 181 204 249 738 1301", "structure_Å": "Br1 0.00 0.00 2.57; Si2 0.68 2.49 2.09; H3 -1.33 2.87 1.61; Br4 0.97 5.05 2.57; Mo(s) 0.23 0.22 -0.05; Si(s) 2.02 2.23 0.09; Si(s) -0.66 2.75 0.08; Mo(s) 1.10 4.76 -0.06"}}, "run_times": ["a search for a fragment's poses with the learned potential PET-MAD (88 atoms): 384 s on 16 vCPUs (AMD EPYC).", "a search for a step's saddles with the learned potential PET-MAD (88 atoms): 1,317 s on 16 vCPUs (AMD EPYC).", "rev-vdW-DF2 search for a saddle and its ends in our DFT code, with the learned potential PET-MAD choosing the steps, 3 runs (88 atoms): 389 to 1,988 s each on 16 vCPUs (AMD EPYC, Intel Xeon).", "rev-vdW-DF2 relaxation of a slab in our DFT code (84 atoms): 23 s on 16 vCPUs (AMD EPYC).", "rev-vdW-DF2 single point on a slab in our DFT code, with a search for lower electronic states, 3 runs (84 to 88 atoms): 23 to 313 s each on 16 vCPUs (AMD EPYC).", "r²SCAN+rVV10 single point on a slab in our DFT code, with a search for lower electronic states, 2 runs (84 to 88 atoms): 89 to 151 s each on 16 vCPUs (AMD EPYC).", "optB88-vdW single point on a slab in our DFT code, with a search for lower electronic states, 2 runs (84 to 88 atoms): 34 to 74 s each on 16 vCPUs (AMD EPYC, Intel Xeon).", "RPBE single point on a slab in our DFT code, with a search for lower electronic states, 2 runs (84 to 88 atoms): 37 to 39 s each on 16 vCPUs (AMD EPYC).", "searches for saddles and their ends with a learned potential, and not DFT (88 atoms): 19 s on one shared H100.", "rev-vdW-DF2 force constants of an adsorbate by finite differences in our DFT code (88 atoms): 858 s on 16 vCPUs (Intel Xeon)."]}